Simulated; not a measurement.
{"film": "amorphous In–Zn oxide (In:Zn = 1:3)", "defect": "one H in an oxygen vacancy", "method": "Plane-wave PAW DFT in VASP 6.6.1, with the potentials In_d, Ga_d_GW, Zn, O and H, at 450 eV, in a periodic amorphous cell of about 72 metal atoms, made self-consistent at the one k-point (¼, ¼, ¼). Each run begins with a rough one in PBEsol, which in a charged cell gives a BRMIX warning, as it starts from neutral atoms. Every run is a single point at a structure that r²SCAN relaxed in our DFT code, in a cell that a learned potential had quenched. A defect's structure is a minimum from a search about one site. It needn't be the lowest there, nor its charge the stable one. The cell has one defect for about 100 O, and a uniform background cancels any charge. Its O are matched to the perfect film's by the least movement, which also names any vacant site, and a distance from the defect is from the nearest of that site and its H. r²SCAN and LAK are meta-GGAs, and HSE06 is a screened hybrid. A shift is a core electron's binding energy, as XPS sees it, less its element's mean in the perfect cell. An initial-state shift has no hole, and is that of the depth of r²SCAN's 1s level, for the metals too. A shift with the hole comes from the cost in total energy of taking an electron from one atom's O 1s, In 3d, Ga 2p or Zn 2p shell and out of the cell, while the valence electrons relax, without spin, and the atoms and the other core electrons are held. That cost less the 1s level's depth is set against its mean over eight O, or two atoms of that metal, drawn at random from the perfect cell, and the difference is added to the initial-state shift. A defect's cell is aligned with the perfect one on the levels of the half of the atoms that lie furthest from the defect. The atoms described are any hydroxyl's O, the nearest metal to any H on metal and, where electrons are trapped, the nearby metal or pair of metals whose spheres gain most s electrons in r²SCAN. Beside an H, those must also match the metals that hold the electrons in our DFT code. If that leaves no O or no metal, the most changed one is added, which is that within 4 Å whose 1s level the defect moves most, up or down. In, Ga and Zn count as bonded to O within 2.65, 2.35 and 2.5 Å, and to H within 2.45, 2.2 and 2.25, and H to O within 1.3.", "film's_making": "The film is modelled by 7 cubic, periodic and stoichiometric cells of 153 atoms, with no surface and no hydrogen of their own. A learned potential cooled each from a melt, at 30 K/ps from 1,900 to 700 K, at no pressure. Most compositions were cooled more slowly, but those like this one then tend to crystallise. 3 more of this film's cells were dropped for beginning to crystallise. r²SCAN relaxed the cells to zero pressure, though a cube keeps a shear stress of about 1 GPa, and aged them: it put a vacancy (neutral, and +2) or a proton at each O, or a hydride beside each metal atom, relaxed, undid that and relaxed again, and kept any form that was over 0.04 eV lower with no O–O or metal–metal bond. A wider search can still find lower ones. A sputtered or ALD film isn't made so, and its structure may differ.", "known_errors": "An initial-state shift can have the wrong sign beside a defect: in our first 450 or so defects, r²SCAN's hole added 0.4 to 1.0 eV at a hydroxyl, and took 0.3 to 1.0 eV from a metal with trapped electrons, 0.2 ± 0.1 from a hydride's metal and 0.1 ± 0.2 from an O beside a vacancy. Beside a charged defect that was alone, with no free carriers, the shifts would be roughly 0.2 eV higher for each positive charge and lower for each negative one, which can be 100% of them, and that isn't added. The few drawn atoms leave the zero of the shifts with a hole unsure by about 0.04 eV, or 8% of a shift of 0.5 eV. In five defects' cells, a cutoff of 600 eV or four k-points moved r²SCAN's shifts by at most 0.01 eV, or 2% of their mean size. Between gases, such shifts were within about 5% of those of PySCF with all electrons, though each metal had only two or three gases. No larger cell was tried, and no second code has repeated a film.", "lab_check": "Against hydroxyls' measured O 1s shifts in eight crystalline hydroxides and oxyhydroxides, r²SCAN's were 14% (0.16 eV) off on average, mostly too small, which passes our bar of 25%. LAK's and HSE06's were 12% off. In amorphous InGaZnO₄, ZnGa₂O₄ and ZnAl₂O₄, seven separations of O 1s from a metal's line, less the same in that metal's own oxide, were 92% (0.23 eV) off in r²SCAN, which misses that bar, though the sources themselves scatter by 0.1 to 0.3 eV. The shifts of metal–metal bonds in GaSe and InSe had the right sign and were 33% too small, but are too few for a test. No shift at a vacancy or a hydride was checked.", "series": "XPS shifts: single H atoms in oxygen vacancies in amorphous In–Zn oxide (In:Zn = 1:3)", "cell": {"name": "cell 7, site 131", "atoms_with_no_defect": "In18 Zn54 O81", "side_Å": 12.42, "film's_density_g/cm³": 6.03}, "charge": "+1", "hydrogen_is": "H on metal", "metals_about_the_vacant_site_in_the_perfect_film": "InZn3", "atoms_within_4_Å_of_the_defect_or_described_below,_by_their_numbers_in_this_cell,_xyz_in_Å": "the vacant site: 0.58 -0.15 0.30; H 152: 0.00 0.00 0.00; In 13: -0.34 -1.64 0.82; Zn 53: -0.42 1.59 0.82; Zn 40: 1.31 -0.40 -1.72; Zn 65: 2.50 0.02 1.28; O 81: 2.42 0.65 -0.54; O 86: 1.11 -1.06 2.22; O 103: -1.55 1.99 -0.73; O 73: -2.18 -1.54 -0.41; Zn 42: -2.77 0.37 -1.08; O 115: 1.16 2.76 0.80; O 131: 0.43 -2.14 -2.12; O 137: 0.71 1.27 -2.68; O 150: -1.13 1.21 2.58; In 6: 1.69 2.58 -1.21; Zn 58: -1.53 -2.09 -2.20; O 112: 0.22 -3.61 0.37; O 111: 3.67 -1.56 1.35; O 101: -2.17 -0.34 -2.91; O 122: -1.66 -2.20 2.40; O 106: 3.24 1.49 2.34; Zn 60: -1.46 -0.52 3.49; O 96: -3.69 1.02 0.65; O 125: 2.93 -0.95 -2.72; Zn 50: -0.70 0.53 -3.82; Zn 71: 4.14 0.27 -1.38; Zn 35: 1.81 2.27 3.23", "atoms": [{"line": "O 1s of atom 111", "is": "the most changed O within 4 Å", "neighbours_(and_how_many_O_each_metal_has)": "Zn at 1.91 Å (4 O), Zn at 1.93 Å (4 O), Zn at 1.97 Å (4 O), In at 2.27 Å (6 O)", "from_the_defect_Å": 3.56, "in_the_perfect_film": "Zn at 1.96 Å (4 O), Zn at 1.96 Å (4 O), Zn at 1.97 Å (4 O), In at 2.23 Å (6 O)", "moved_from_there_Å": 0.21, "initial-state_shift_in_r²SCAN_eV": -0.36, "of_which_the_change_from_the_perfect_film_eV": -0.45, "shift_with_the_hole_eV": {"r²SCAN": -0.26, "LAK": -0.27, "HSE06": -0.32}}, {"line": "Zn 2p of atom 53", "is": "the nearest metal to an H on metal", "neighbours": "O at 1.93, 1.96 and 1.96 Å; H at 1.84 Å; nearest metal In at 3.09 Å", "from_the_defect_Å": 1.84, "in_the_perfect_film": "O at 1.95, 1.97, 1.98 and 2.00 Å; nearest metal Zn at 3.13 Å", "moved_from_there_Å": 0.12, "initial-state_shift_in_r²SCAN_eV": 0.53, "of_which_the_change_from_the_perfect_film_eV": 0.68, "shift_with_the_hole_eV": {"r²SCAN": 0.22, "LAK": 0.16, "HSE06": 0.22}}], "other_atoms_within_4_Å": {"columns": "the atom (and its neighbours), its distance from the defect in Å, its initial-state shift in r²SCAN, and the change in that from the perfect film, in eV", "rows": ["In 13 (4 O and 1 H, was 5 O) 1.83 0.06 0.60", "Zn 40 (4 O and 1 H, was 5 O) 2.16 0.01 0.37", "Zn 65 (4 O) 2.16 -0.41 -0.20", "O 81 (InZn3) 2.17 -0.15 0.43", "O 86 (In2Zn, was In3) 2.20 -0.45 0.35", "O 103 (InZn3) 2.62 0.00 -0.43", "O 73 (In2Zn2) 2.71 0.40 0.24", "Zn 42 (5 O) 3.00 -0.12 0.02", "O 115 (InZn2, was InZn3) 3.01 0.04 0.11", "O 131 (Zn4) 3.05 0.28 0.28", "O 137 (InZn3, was InZn4) 3.05 0.02 -0.13", "O 150 (Zn4) 3.06 0.13 0.05", "In 6 (5 O) 3.31 0.26 0.11", "Zn 58 (4 O) 3.40 -0.01 0.16", "O 112 (InZn3) 3.48 0.02 0.20", "O 101 (Zn4) 3.65 0.10 0.07", "O 122 (In3Zn) 3.65 0.04 0.40", "O 106 (Zn4) 3.74 0.09 -0.09", "Zn 60 (4 O) 3.81 -0.12 0.11", "O 96 (In2Zn2, was InZn2) 3.88 -0.35 -0.02", "O 125 (Zn4) 3.90 -0.73 -0.14", "Zn 50 (4 O) 3.91 0.15 -0.07", "Zn 71 (5 O, was 4 O) 3.95 -0.34 -0.16", "Zn 35 (3 O, was 4 O) 4.00 0.75 0.01"]}, "initial-state_shifts_in_r²SCAN_of_the_cell's_80_O": {"mean_change_from_the_perfect_film_of_the_15_within_4_Å_eV": 0.06, "greatest_eV": {"here": 0.64, "at_the_same_sites_in_the_perfect_film": 0.6}, "number_over_+0.8_eV": {"here": 0, "at_the_same_sites_in_the_perfect_film": 0}}, "rough_addition_to_the_shifts_beside_the_defect_if_it_were_alone,_with_no_background_or_free_carriers,_as_a_point_charge_in_the_film's_calculated_static_permittivity_eV": 0.2, "mean_seconds_for_one_hole_on_16_vCPUs,_with_the_last_two_starting_from_r²SCAN's_orbitals": {"the start in PBEsol": 158, "r²SCAN": 268, "LAK": 392, "HSE06": 1708}, "run_times": ["r²SCAN ground state, with core levels and field gradients, in VASP, 2 runs (153 atoms): 355 to 473 s each on 16 vCPUs (AMD EPYC, Intel Xeon).", "single points with a core hole in r²SCAN, then LAK, then HSE06, in VASP, 2 runs (153 atoms): 2,187 to 2,870 s each on 16 vCPUs (Intel Xeon).", "LAK ground state, with core levels and field gradients, in VASP (153 atoms): 796 s on 16 vCPUs (Intel Xeon).", "HSE06 ground state, with core levels and field gradients, in VASP (153 atoms): 2,928 s on 16 vCPUs (AMD EPYC)."]}